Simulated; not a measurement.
{"formula": "W3MoTe2Se4S2", "space_group": "P3m1", "property": "plasma frequency and Fermi velocity", "method": {"name": "r²SCAN+rVV10", "program": "The DFT code and BoltzTraP2 26.3.1", "known_error": "In our tests on 28 metals, its plasma frequencies missed the measured ones by 13% in the median and were mostly too high, most of all in the magnets Fe and FeSn, at 1.7 and 2.6 times the measured."}, "notes": ["BoltzTraP2 interpolated the bands from 305 irreducible k-points. The sums over the Fermi surface are at 300 K, without spin–orbit coupling. The plasma frequency is Drude's, unscreened. All electrons are taken to have one mean free path λ, which isn't calculated. Correlations that make electrons heavier are left out."], "caution": "Some of these results are doubtful; see the notes after them.", "structure": {"cell": {"a": 3.322, "c": 26.494}, "sites": [["W", "1a", 0, 0, 0], ["W", "1a", 0, 0, 0.4906], ["W", "1b", "1/3", "2/3", 0.738], ["Mo", "1b", "1/3", "2/3", 0.2521], ["Te", "1b", "1/3", "2/3", 0.0714], ["Te", "1b", "1/3", "2/3", 0.9286], ["Se", "1a", 0, 0, 0.6754], ["Se", "1a", 0, 0, 0.8005], ["Se", "1b", "1/3", "2/3", 0.428], ["Se", "1b", "1/3", "2/3", 0.5531], ["S", "1a", 0, 0, 0.1951], ["S", "1a", 0, 0, 0.3091]], "relaxed_in": "r²SCAN+rVV10", "starting_structure": "a calculated one from the Alexandria database"}, "values": {"plasma_frequency_eV": 0.52, "rms_fermi_velocity_1e5_m_per_s": 1.84, "resistivity_times_mean_free_path_1e-16_ohm_m2": 364, "lowest_plasma_frequency_eV": 0.0, "highest_plasma_frequency_eV": 0.64, "resistivity_times_mean_free_path_along_best_axis_1e-16_ohm_m2": 243, "resistivity_times_mean_free_path_along_worst_axis_1e-16_ohm_m2": null}, "ground_state": {"method": "r²SCAN+rVV10", "program": "dft", "energy_above_hull_meV_per_atom": 80, "magnetic_order": "none"}, "notes_on_the_results": {"notes": ["The plasma frequency is 0.64 eV in the ab plane and 0.00 along c, with a root mean square of 0.52. On their own k-mesh, these sums have 0.066 states per eV and atom at the Fermi level.", "The resistivity times λ is 243 × 10⁻¹⁶ Ω m² in the ab plane and over 100000 along c, with a harmonic mean of 364. A product of over 999 isn't given as a value, since it is only rough, and the k-mesh's noise can make it far too low.", "A plasma frequency under 0.2 eV may be mostly the k-mesh's noise.", "In this method it has few carriers, whose number rests on a slight overlap of the bands, so these figures are only rough.", "The remaining notes are on the crystal's structure and ground state.", "Another structure of this formula, one from the Materials Project in space group P3m1 too but with its atoms arranged differently, lies 15 meV per atom below the crystal.", "The ground state's bands, in r²SCAN+rVV10, touch or overlap only slightly, and that functional can close a real gap.", "Spin–orbit coupling takes the ground state's density of states at the Fermi level from 0.06 to 0.08 per eV per atom."]}, "run_times": {"this_property": ["r²SCAN+rVV10 single point with band energies, 5 runs (12 atoms, 225 k-points): from 13 s (bands at 48 k-points) to 49 s (bands at 320 k-points) on 16 vCPUs (AMD EPYC), summing to 2.6 min.", "BoltzTraP2, band interpolation and Boltzmann transport, 3 runs (12 atoms, 5 bands): from 2 s (48 irreducible k-points) to 3 s (96 irreducible k-points) on 4 vCPUs (AMD EPYC), summing to 7 s.", "Together these used 43 vCPU-minutes."]}}